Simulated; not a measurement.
{"formula": "Al2Mo3O12", "space_group": "Pbcn", "property": "refractive index and optical absorption", "method": {"name": "r²SCAN by independent particles, moved to HSE06's gap, without excitons, local fields, phonons or spin–orbit coupling", "program": "dft", "known_error": "In our tests on 54 crystals with direct gaps over 1.2 eV, it missed the refractive index measured below the gap by 3% on average, while Abbe numbers were about a quarter too high, and absorption near the edge was often only half the measured."}, "notes": ["The onsets share the error of HSE06's gap. In our tests on 35 oxides of early transition metals to which it gave over 4 eV, HSE06's gap was always wider than the measured one, mostly an edge of absorption, by 1.0 eV on average.", "Coordinates of k are in the reciprocal axes of the conventional cell.", "The remaining notes are on the crystal's structure and ground state.", "In a wide-gap oxide of Ti, V, Nb, Ta, Mo or W, the gap in r²SCAN is typically 0 to 15% below the measured edge of absorption, by our tests."], "values": {"refractive_index_at_long_wavelengths": 1.88, "electronic_permittivity": 3.55, "refractive_index_at_589_nm": 1.93, "refractive_index_at_589_nm_by_polarisation": {"along a": 1.92, "along b": 1.93, "along c": 1.93}, "birefringence_at_long_wavelengths": 0.007, "birefringence_at_589_nm": 0.008, "abbe_number": 28, "onset_of_direct_absorption_at_1_per_μm_eV": 5.39, "onset_above_band_gap_eV": 0.1, "onset_of_direct_absorption_at_10_per_μm_eV": 5.49, "direct_absorption_at_589_nm_per_μm": 0, "efficiency_of_an_ideal_solar_cell_0.5_μm_thick_by_direct_absorption_percent": 0.0}, "structure": {"cell": {"a": 12.541, "b": 9.048, "c": 9.13}, "sites": [["Al", "8d", 0.1195, 0.2502, 0.0356], ["Mo", "4c", 0, 0.5242, 0.25], ["Mo", "8d", 0.1452, 0.1019, 0.3799], ["O", "8d", 0.0208, 0.1796, 0.4239], ["O", "8d", 0.0628, 0.3652, 0.8825], ["O", "8d", 0.0965, 0.4102, 0.1667], ["O", "8d", 0.1401, 0.0906, 0.9069], ["O", "8d", 0.1722, 0.1365, 0.1935], ["O", "8d", 0.2439, 0.1802, 0.4929]], "relaxed_in": "r²SCAN", "starting_structure": "a calculated one from the Materials Project"}, "ground_state": {"method": "r²SCAN", "program": "dft", "energy_above_hull_meV_per_atom": 0, "magnetic_order": "none"}, "notes_on_the_results": {"notes": ["Every transition is moved up by 1.07 eV, which makes the least direct gap 5.34 eV, as in HSE06. The band gap in HSE06 is 5.29 eV, and without phonons nothing is absorbed between the two.", "The transition across r²SCAN's least direct gap, at a point near k = (0, 0.17, 0), is weak: its Kane energy 2|p|²/m is 0.04 eV, as a mean over polarisations (0.00 along a, 0.00 along b and 0.11 along c). The first transition at that point whose mean Kane energy is 1 eV or more lies 0.34 eV higher.", "The polarisations' onsets lie close together: their spread, from where one reaches 1 per μm to where all do, is 0.06 eV.", "Up to 12 eV, the mean ε₂, smoothed, has peaks of 6.3 at 6.0 eV, 4.6 at 8.1 eV and 3.4 at 10.3 eV."]}, "run_times": {"this_property": ["HSE06 single point with band energies (68 atoms, 4 k-points, bands at 2 k-points): 36 s on 32 vCPUs (AMD EPYC).", "r²SCAN single point with independent-particle optics, 2 runs (68 atoms, 3×3×3 k-mesh): 40 s (1 k-point for the optics, 180 empty bands) and 16 min (274 empty bands) on 16 vCPUs (AMD EPYC).", "Together these used 4.6 vCPU-hours."]}}